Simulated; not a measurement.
{"material": "amorphous Y₀.₈Zn₀.₂O₁.₄ on GaN", "family": "amorphous insulators on GaN and silicon carbide", "design": {"channel": "GaN", "host": "Y", "guest": "Zn", "share": 0.2, "nitrogen": 0}, "what": "one cell of amorphous Y₀.₈Zn₀.₂O₁.₄", "formula": "Y36Zn9O63", "method": "Quenched from the melt with the learned potential PET-MAD, which also gave the vibrations, and relaxed with its cell in r²SCAN (our DFT code). The gap with vibrations is from one snapshot, so its difference from the gap at rest is noisy. A gap is at Γ. It passes over one filled level for every 20 anions, and up to as many empty ones that are spread over fewer than ten atoms. The optical permittivity is from r²SCAN in VASP.", "check_against_measurements": {"summary": "Barriers for holes were compared with 18 photoemission values from three groups, mostly of simple oxides on GaN. A change of insulator within one group's values was 0.63 eV off, against 1.03 eV for predicting no change, but among the metal oxides alone it was hardly better than predicting no change. Barriers for electrons failed the same check (1.6 eV off, no better than no change), and oxynitrides, the interface's own dipole and the other properties are unchecked.", "properties": {"barrier for holes": {"bar": "missed, with an error in a change of 0.63 eV, where 0.5 was allowed and predicting no change gives 1.03", "least_change_taken_as_resolved": "0.65 eV"}}, "failed": {"barrier for electrons": "an error in a change of 1.63 eV, against a bar of 0.50 and 1.60 for predicting no change"}}, "known_limit": "Against 12 measured cases on GaN and SiC, ten of this method's conduction edges were within about 0.8 eV, as often high as low. MgO's was about 3 eV too low, and that of an oxide of Al and Ti 1.5 eV too high. So a change in the barrier for electrons between insulators was no better than predicting none.", "caveats": ["By our own rule, a cell is partly crystallised if its cations' strongest Bragg peak is over half a perfect crystal's. Glassy ones have 0.15 to 0.4 of it, and some lie between.", "The hybrid's gaps of these glasses can miss those of real films by about 2 eV either way. Silica's is 9.9 eV against a measured 8.9 (Afanas'ev and Stesmans, 2000), and MgO's barriers on GaN are 2.3 eV for holes and 0.1 for electrons, against a measured 1.2 and 2.8 (Supardan and colleagues, 2019)."], "quench_ps": 13.8, "partly_crystallised": false, "density_g_cm3": 4.83, "optical_permittivity_zz": 3.648, "gap_ev": {"r2scan": 3.541, "hse06": 4.619, "dielectric_dependent_pbe0": 5.571, "dielectric_dependent_pbe0_with_vibrations": 5.397}, "cations": {"Y": {"anions_around": 6.083, "median_bond_angstrom": 2.29}, "Zn": {"anions_around": 3.778, "median_bond_angstrom": 1.946}}, "largest_force_left_ev_angstrom": 0.031, "structure_from_learned_potential": {"lattice_angstrom": [[11.821, 0.0, 0.0], [0.0, 11.821, 0.0], [0.0, 0.0, 11.821]], "sites_fractional": [["Y", 0.9388, 0.5544, 0.3787], ["Y", 0.0064, 0.0272, 0.2151], ["Y", 0.1798, 0.1601, 0.6547], ["O", 0.3367, 0.3201, 0.3093], ["Y", 0.9486, 0.8858, 0.4952], ["O", 0.9787, 0.1293, 0.052], ["Y", 0.7361, 0.2508, 0.3279], ["Zn", 0.9144, 0.9851, 0.7615], ["O", 0.2123, 0.4994, 0.473], ["O", 0.1188, 0.6495, 0.6695], ["O", 0.2398, 0.1358, 0.4851], ["Y", 0.5422, 0.0189, 0.2526], ["O", 0.6899, 0.219, 0.6744], ["O", 0.3318, 0.7385, 0.1275], ["O", 0.2261, 0.3103, 0.7396], ["O", 0.1622, 0.9184, 0.1928], ["Zn", 0.5581, 0.9135, 0.9775], ["O", 0.5856, 0.1338, 0.4101], ["Y", 0.8873, 0.7734, 0.9719], ["Y", 0.4755, 0.6471, 0.9819], ["Y", 0.4895, 0.4175, 0.2156], ["Y", 0.7026, 0.0705, 0.5471], ["O", 0.4622, 0.2562, 0.107], ["O", 0.0047, 0.6634, 0.8899], ["Y", 0.9294, 0.6563, 0.6777], ["O", 0.6666, 0.454, 0.6172], ["O", 0.8076, 0.4122, 0.4161], ["Y", 0.6865, 0.5643, 0.7679], ["Y", 0.1826, 0.6571, 0.8505], ["O", 0.7634, 0.0068, 0.72], ["O", 0.5475, 0.7065, 0.7715], ["O", 0.8978, 0.1995, 0.2575], ["O", 0.5406, 0.0141, 0.8364], ["O", 0.7898, 0.7119, 0.8311], ["O", 0.4643, 0.0018, 0.083], ["Y", 0.6697, 0.528, 0.4476], ["O", 0.3677, 0.5391, 0.2946], ["Y", 0.9992, 0.3024, 0.1358], ["O", 0.9623, 0.5047, 0.5591], ["Y", 0.1532, 0.8791, 0.7082], ["Y", 0.7955, 0.0414, 0.0458], ["O", 0.3681, 0.0678, 0.2979], ["O", 0.771, 0.9222, 0.4576], ["O", 0.6849, 0.1141, 0.1892], ["O", 0.1127, 0.6299, 0.2934], ["Y", 0.254, 0.3879, 0.9241], ["Y", 0.0157, 0.2185, 0.4068], ["O", 0.7018, 0.8734, 0.0279], ["O", 0.3262, 0.5585, 0.9281], ["O", 0.0278, 0.0236, 0.3973], ["O", 0.618, 0.5278, 0.9321], ["Y", 0.1984, 0.4611, 0.2787], ["Zn", 0.5836, 0.3175, 0.6178], ["O", 0.4323, 0.3092, 0.576], ["O", 0.9011, 0.4198, 0.0278], ["O", 0.5799, 0.8404, 0.2946], ["O", 0.5528, 0.3964, 0.3872], ["O", 0.0279, 0.395, 0.3049], ["O", 0.4294, 0.825, 0.9273], ["O", 0.7372, 0.6996, 0.61], ["Zn", 0.414, 0.644, 0.7134], ["Y", 0.1683, 0.6929, 0.4787], ["O", 0.5515, 0.5962, 0.1521], ["O", 0.2634, 0.1018, 0.9993], ["Y", 0.8518, 0.3563, 0.6001], ["Y", 0.7461, 0.7835, 0.2106], ["Y", 0.4052, 0.2003, 0.4289], ["O", 0.6752, 0.3678, 0.1788], ["O", 0.5128, 0.6407, 0.4568], ["O", 0.2893, 0.011, 0.7104], ["O", 0.1465, 0.8769, 0.5268], ["O", 0.5714, 0.9052, 0.6057], ["O", 0.1898, 0.3571, 0.1009], ["Y", 0.3031, 0.9005, 0.0446], ["Y", 0.1318, 0.4503, 0.6419], ["Y", 0.4293, 0.8997, 0.7385], ["Zn", 0.6306, 0.2398, 0.0902], ["O", 0.3026, 0.7633, 0.7247], ["O", 0.6692, 0.1586, 0.9578], ["O", 0.1665, 0.8675, 0.9115], ["Zn", 0.6704, 0.121, 0.8015], ["O", 0.1175, 0.4762, 0.8393], ["O", 0.1252, 0.172, 0.2501], ["O", 0.765, 0.6619, 0.3566], ["O", 0.8742, 0.9085, 0.1686], ["O", 0.9566, 0.8486, 0.6779], ["Y", 0.3991, 0.4842, 0.4777], ["Y", 0.6936, 0.8339, 0.7401], ["Y", 0.4391, 0.7058, 0.279], ["Y", 0.7364, 0.5052, 0.0683], ["O", 0.4177, 0.3052, 0.8685], ["O", 0.0614, 0.0559, 0.7541], ["O", 0.8309, 0.1926, 0.4858], ["O", 0.9153, 0.9525, 0.9233], ["O", 0.8591, 0.4852, 0.761], ["O", 0.9833, 0.712, 0.4717], ["Y", 0.2846, 0.1949, 0.1713], ["Y", 0.2195, 0.9758, 0.3834], ["O", 0.822, 0.6609, 0.1043], ["O", 0.2904, 0.792, 0.3659], ["Y", 0.6404, 0.7916, 0.4758], ["Zn", 0.1915, 0.7548, 0.2258], ["Y", 0.4513, 0.1466, 0.9473], ["Y", 0.0899, 0.0395, 0.934], ["Zn", 0.3838, 0.3589, 0.7235], ["Zn", 0.96, 0.4953, 0.8953], ["O", 0.3542, 0.5109, 0.662], ["O", 0.0387, 0.2841, 0.5862]]}, "structure_after_r2scan": {"lattice_angstrom": [[11.807, -0.025, 0.114], [-0.025, 11.655, 0.091], [0.114, 0.091, 11.986]], "sites_fractional": [["Y", 0.9398, 0.5556, 0.381], ["Y", 0.0056, 0.0275, 0.2164], ["Y", 0.1806, 0.1588, 0.6507], ["O", 0.3383, 0.3205, 0.3041], ["Y", 0.9487, 0.888, 0.4997], ["O", 0.9827, 0.13, 0.054], ["Y", 0.7385, 0.2491, 0.3292], ["Zn", 0.9121, 0.9866, 0.7623], ["O", 0.2117, 0.4981, 0.4732], ["O", 0.1188, 0.6508, 0.6685], ["O", 0.239, 0.1387, 0.4807], ["Y", 0.5435, 0.0213, 0.2497], ["O", 0.6894, 0.2201, 0.6736], ["O", 0.3327, 0.7383, 0.1288], ["O", 0.2222, 0.3059, 0.7423], ["O", 0.1646, 0.9221, 0.1927], ["Zn", 0.5596, 0.9179, 0.9759], ["O", 0.5874, 0.1317, 0.4089], ["Y", 0.8828, 0.772, 0.963], ["Y", 0.4783, 0.648, 0.9799], ["Y", 0.4925, 0.4202, 0.2179], ["Y", 0.6987, 0.0703, 0.5506], ["O", 0.4655, 0.2616, 0.1058], ["O", 0.9997, 0.6623, 0.8802], ["Y", 0.9285, 0.653, 0.678], ["O", 0.6626, 0.4519, 0.6175], ["O", 0.8082, 0.4118, 0.4181], ["Y", 0.6833, 0.5551, 0.7698], ["Y", 0.1807, 0.6572, 0.8511], ["O", 0.7601, 0.0052, 0.7228], ["O", 0.5464, 0.6997, 0.777], ["O", 0.9007, 0.1987, 0.2599], ["O", 0.5354, 0.0211, 0.8368], ["O", 0.7847, 0.7067, 0.828], ["O", 0.4639, 0.0037, 0.0841], ["Y", 0.67, 0.5278, 0.4504], ["O", 0.3697, 0.541, 0.2975], ["Y", 0.0036, 0.3038, 0.1382], ["O", 0.9635, 0.5031, 0.5594], ["Y", 0.1514, 0.8773, 0.7074], ["Y", 0.798, 0.0422, 0.0458], ["O", 0.3701, 0.0697, 0.2978], ["O", 0.7717, 0.9229, 0.4686], ["O", 0.6882, 0.1167, 0.1881], ["O", 0.1124, 0.6311, 0.297], ["Y", 0.2541, 0.3869, 0.9242], ["Y", 0.0174, 0.219, 0.4069], ["O", 0.701, 0.8743, 0.0295], ["O", 0.3279, 0.5612, 0.9224], ["O", 0.0284, 0.0224, 0.3957], ["O", 0.6191, 0.5233, 0.9363], ["Y", 0.2005, 0.4619, 0.2799], ["Zn", 0.5786, 0.3138, 0.6158], ["O", 0.4275, 0.305, 0.5746], ["O", 0.9032, 0.4176, 0.0285], ["O", 0.5826, 0.8428, 0.2954], ["O", 0.5505, 0.3955, 0.3894], ["O", 0.0288, 0.3956, 0.3059], ["O", 0.4309, 0.8271, 0.9279], ["O", 0.734, 0.6924, 0.606], ["Zn", 0.4108, 0.6385, 0.7225], ["Y", 0.167, 0.6934, 0.4792], ["O", 0.5545, 0.6017, 0.1512], ["O", 0.2648, 0.1058, 0.9978], ["Y", 0.8516, 0.3521, 0.5994], ["Y", 0.7448, 0.7809, 0.2057], ["Y", 0.4072, 0.2021, 0.4247], ["O", 0.6778, 0.3697, 0.1834], ["O", 0.5133, 0.642, 0.4531], ["O", 0.288, 0.0091, 0.707], ["O", 0.1462, 0.8788, 0.5288], ["O", 0.5681, 0.9027, 0.6062], ["O", 0.1926, 0.3605, 0.1022], ["Y", 0.3026, 0.9015, 0.0439], ["Y", 0.132, 0.4494, 0.6428], ["Y", 0.4285, 0.9009, 0.7419], ["Zn", 0.6344, 0.243, 0.091], ["O", 0.3019, 0.7625, 0.7318], ["O", 0.67, 0.1606, 0.9582], ["O", 0.1659, 0.8675, 0.9142], ["Zn", 0.6709, 0.1229, 0.8033], ["O", 0.1188, 0.4746, 0.8403], ["O", 0.127, 0.1733, 0.2507], ["O", 0.7649, 0.6635, 0.3554], ["O", 0.8708, 0.9119, 0.1698], ["O", 0.9523, 0.8474, 0.68], ["Y", 0.3986, 0.4869, 0.4786], ["Y", 0.6934, 0.8267, 0.7298], ["Y", 0.4409, 0.7087, 0.277], ["Y", 0.739, 0.504, 0.0674], ["O", 0.4174, 0.3097, 0.8654], ["O", 0.0619, 0.0541, 0.753], ["O", 0.8319, 0.1899, 0.4865], ["O", 0.9157, 0.9553, 0.9226], ["O", 0.8576, 0.4782, 0.7603], ["O", 0.9828, 0.7134, 0.4745], ["Y", 0.2867, 0.1946, 0.1706], ["Y", 0.2187, 0.9786, 0.382], ["O", 0.8249, 0.6608, 0.0999], ["O", 0.2912, 0.7937, 0.3662], ["Y", 0.6397, 0.7923, 0.4725], ["Zn", 0.1943, 0.7573, 0.2289], ["Y", 0.4546, 0.1523, 0.9492], ["Y", 0.0912, 0.0411, 0.9315], ["Zn", 0.3799, 0.3549, 0.7205], ["Zn", 0.9586, 0.4899, 0.8918], ["O", 0.3483, 0.5102, 0.66], ["O", 0.0394, 0.2815, 0.5852]]}, "run_times": ["r²SCAN and HSE06 on the channel's crystal in our DFT code (4 atoms): 11 s on 16 vCPUs (Intel Xeon).", "melt, quench and vibrations of the glass with PET-MAD, 6 runs (108 atoms): 1,676 to 2,705 s each on 4 vCPUs (AMD EPYC).", "r²SCAN relaxation of the glass in our DFT code, 6 runs (108 atoms): 111 to 340 s each on 16 vCPUs (Intel Xeon).", "levels of the glass in our DFT code, once with HSE06 and twice with dielectric-dependent PBE0, 6 runs (108 atoms): 413 to 805 s each on 16 vCPUs (Intel Xeon).", "melt and quench of the insulator on the channel with PET-MAD, 10 runs (285 atoms): 758 to 1,518 s each on 16 vCPUs (AMD EPYC, Intel Xeon).", "r²SCAN relaxation of the stack in our DFT code, 10 runs (375 atoms): 410 to 1,072 s each on 16 vCPUs (Intel Xeon)."]}